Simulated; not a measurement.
{"title": "Ligand's removal by a hydrogen atom, on α-cristobalite SiO₂(101) with 4.9 single silanols per nm²: first AlBr₃ monomer binds at O–H and loses Br as HBr; and in this step an H atom takes the grafted group's Br, as HBr", "sort": "ligand's removal by a hydrogen atom", "process": "Steps of this sort occur in a plasma's half-cycle of atomic layer deposition. These molecules and this surface are one of many combinations that were calculated for comparison, and need not be a working process.", "equation": "O–AlBr₂* + H → O–AlBr* + HBr", "notation": "A star marks what is bound to the surface. The atoms before a grafted atom count the surface's hydrogens that its ligands have taken, and it may be bonded to more.", "surface": "α-cristobalite SiO₂(101) with 4.9 single silanols per nm², carrying the product of O–H* + AlBr₃ → O–AlBr₂* + HBr. Its Al atom is bonded to one O and one OH of the face's own", "molecules": ["AlBr₃, aluminium tribromide", "H, hydrogen atom", "HBr, hydrogen bromide"], "series": [{"series": "on α-cristobalite SiO₂(101) with 4.9 single silanols per nm²: first MBr₃ binds at O–H and loses Br as HBr; and in this step an H atom takes the grafted group's Br, as HBr", "what_changes": "the central atom M", "here": "Al"}, {"series": "on α-cristobalite SiO₂(101) with 4.9 single silanols per nm²: first AlL₃ binds at O–H and loses L as HL; and in this step an H atom takes the grafted group's L, as HL", "what_changes": "the ligand L", "here": "Br"}], "method": {"slab": "The slab was cut from the bulk crystal, with two sheets of tetrahedra. Its lowest layers are held at the bulk's places, and their cut bonds are capped with H. Its top was annealed with the learned potential PET-MAD-S 1.6, and r²SCAN+rVV10 then chose among several forms. The cell has r²SCAN+rVV10's own lattice constants. For this record DFT relaxed all but the 40 held atoms of the slab's 114 (AlSi₃₂H₁₅O₆₄Br₂), in a periodic cell of 12.86 by 12.86 Å at 99° (1.63 nm²) that is 25 Å high. Any DFT that went into making the slab beforehand, as for its lattice constants, was done in our DFT code, another plane-wave PAW code.", "dft": "Plane-wave PAW DFT in VASP 6.6.1, with a cutoff of 500 eV, the Γ point alone, Gaussian smearing of 0.01 eV and a dipole correction. Each gas is one molecule in a box, at the same cutoff. The PAW datasets are VASP's Al, Br_GW, H_GW, O_GW_new and Si, whose projectors are applied in real space on slabs. Structures were converged on r²SCAN+rVV10's own forces, to 0.03 eV/Å unless a doubt says otherwise, by our optimiser, in which a learned potential only chooses the next point. Each energy is then a single point from a fresh start, with its total moment held at a whole number. Where a closed shell on a slab had orbitals that polarise easily, or a narrow gap, a start with opposed moments was tried too, and a triplet if that won, if the gap was narrow or, in r²SCAN+rVV10, if one atom had filled and empty levels close together. A molecule with a small gap was tried at other total moments. Other methods began from r²SCAN+rVV10's moments, and on a slab kept an open shell's total. The lowest state is given, and that search can miss a lower one. The values in HSE06-D3(BJ), rev-vdW-DF2 and RPBE are such single points on r²SCAN+rVV10's structures, and not those methods' own minima or saddles. RPBE has no dispersion term, so can put a state that dispersion binds, as it does a large adsorbed molecule, far too high. Short launches in RPBE start each run, seed its spins, and print the charges of r²SCAN+rVV10's orbitals, which they then hold still. Their energies and forces, of which VASP can warn, aren't used.", "search": "The radical was set down by rule at the 2 most open sites, and the path was sought in DFT from there, with no wider search. Each saddle has a negative curvature in DFT, and was followed down on both sides. Another path, or another reaction altogether, may exist.", "zero_point_terms": "They are harmonic, from the vibrations of 7 atoms at and around the reacting bonds, with all the others held. Each is for r²SCAN+rVV10's own states, and needn't suit a method whose value is between others. DFT's are from central differences of 0.03 Å, which soften the turning of an X–H, so that a free H₂'s or HF's reads up to about 200i cm⁻¹. "}, "known_errors": ["This sort of step hasn't been checked against measurements. Where 17 of our saddles' energies from the gas were set against experiments, mostly for small molecules on silicon and metals, r²SCAN+rVV10 was off by 0.38 eV on average (70% of their mean size), and too low in 16. On the same structures the error was 0.30 eV (55%) in rev-vdW-DF2, 0.28 eV (51%) in RPBE. These checks, and any counts of repeated searches, are from calculations in our DFT code, another code. On our DFT code's structures for 81 cases, VASP's barriers and energies differed from that code's by a mean 0.016 eV in r²SCAN+rVV10 (1.4% of their mean size), by 0.009 eV or less in HSE06-D3(BJ) and RPBE (under 1%), and by 0.031 eV in rev-vdW-DF2 (3%). In the 38 quickest of 64 cases that were repeated whole, r²SCAN+rVV10's values differed by a median 0.013 eV (1%). But three of those searches ended with another path or site, and had values up to fourfold, or 1.5 eV, apart.", "In our DFT code, a finer k-mesh moved barriers and reaction energies by under 0.01 eV on average (under 1%), and by 0.17 eV at most.", "Energies are electronic ones, extrapolated to no smearing, with no zero-point, thermal or entropy terms and no spin–orbit coupling. They hold for this slab and coverage, and the slab's size wasn't varied for this case."], "reacting_bonds": {"site_and_mechanism": "at the ligand's Br", "bonds_to_form": ["H115–Br113"], "bonds_free_to_break_or_stay": ["Al112–Br113"]}, "outcome": "One saddle was found on the path. The path's largest rise is from the path's start to the products apart.", "values": [{"quantity": "barrier", "definition": "The energy of the saddle less that of the path's start.", "eV": {"r²SCAN+rVV10": 0.71, "HSE06-D3(BJ)": 0.68, "rev-vdW-DF2": 0.45, "RPBE": 0.38}, "agreement": "The slab's 3 methods with dispersion span 0.26 eV, or 37% of r²SCAN+rVV10's value.", "zero_point_term_to_add_eV": {"r²SCAN+rVV10": 0.08}}, {"quantity": "saddle's energy from the gas", "definition": "The energy of the saddle less that of the reactants apart. It's negative where the saddle lies below the gas's level.", "eV": {"r²SCAN+rVV10": 0.6, "HSE06-D3(BJ)": 0.67, "rev-vdW-DF2": 0.34, "RPBE": 0.47}, "agreement": "The slab's 3 methods with dispersion agree on the sign, and span 0.33 eV, or 55% of r²SCAN+rVV10's value. RPBE, without dispersion, has the same sign as r²SCAN+rVV10.", "zero_point_term_to_add_eV": {"r²SCAN+rVV10": 0.12}}, {"quantity": "reverse barrier", "definition": "The energy of the saddle less that of the path's end.", "eV": {"r²SCAN+rVV10": 0.04, "HSE06-D3(BJ)": 0.09, "rev-vdW-DF2": 0.04, "RPBE": 0.03}, "agreement": "The slab's 3 methods with dispersion span 0.05 eV.", "zero_point_term_to_add_eV": {"r²SCAN+rVV10": -0.03}}, {"quantity": "largest rise", "definition": "Each method's own largest rise from one state to a later one, between the reactants and the products, among the states that it calculated. In r²SCAN+rVV10 it's from the path's start to the products apart.", "eV": {"r²SCAN+rVV10": 1.0, "HSE06-D3(BJ)": 0.96, "rev-vdW-DF2": 0.73, "RPBE": 0.47}, "agreement": "The slab's 3 methods with dispersion span 0.27 eV, or 27% of r²SCAN+rVV10's value.", "zero_point_term_to_add_eV": {"r²SCAN+rVV10": 0.08}}, {"quantity": "adsorption energy", "definition": "The energy of the path's start less that of the reactants apart. It's negative where the gas binds, before it reacts. That state is only where the aimed path led, and no other place was searched.", "eV": {"r²SCAN+rVV10": -0.1, "HSE06-D3(BJ)": -0.02, "rev-vdW-DF2": -0.11, "RPBE": 0.09}, "agreement": "The slab's 3 methods with dispersion agree on the sign, and span 0.09 eV. RPBE, without dispersion, has the opposite sign to r²SCAN+rVV10.", "zero_point_term_to_add_eV": {"r²SCAN+rVV10": 0.04}}, {"quantity": "reaction energy", "definition": "The energy of the products apart less that of the reactants apart. It's negative where the step releases energy. The surface after was relaxed from this path's end, and may not be in its lowest form.", "eV": {"r²SCAN+rVV10": 0.89, "HSE06-D3(BJ)": 0.94, "rev-vdW-DF2": 0.63, "RPBE": 0.44}, "agreement": "The slab's 3 methods with dispersion agree on the sign, and span 0.31 eV, or 35% of r²SCAN+rVV10's value. RPBE, without dispersion, has the same sign as r²SCAN+rVV10.", "zero_point_term_to_add_eV": {"r²SCAN+rVV10": 0.12}}, {"quantity": "reaction energy before anything leaves", "definition": "The energy of the path's end less that of the reactants apart.", "eV": {"r²SCAN+rVV10": 0.56, "HSE06-D3(BJ)": 0.58, "rev-vdW-DF2": 0.3, "RPBE": 0.44}, "agreement": "The slab's 3 methods with dispersion agree on the sign, and span 0.28 eV, or 50% of r²SCAN+rVV10's value. RPBE, without dispersion, has the same sign as r²SCAN+rVV10.", "zero_point_term_to_add_eV": {"r²SCAN+rVV10": 0.15}}, {"quantity": "desorption energy of what leaves", "definition": "The energy of the products apart less that of the path's end. It includes the surface's relaxation afterwards, and no barrier to it was searched for.", "eV": {"r²SCAN+rVV10": 0.33, "HSE06-D3(BJ)": 0.36, "rev-vdW-DF2": 0.33, "RPBE": 0.0}, "agreement": "The slab's 3 methods with dispersion agree on the sign, and span 0.03 eV, or 9% of r²SCAN+rVV10's value.", "zero_point_term_to_add_eV": {"r²SCAN+rVV10": -0.03}}], "rate_constants": {"about": "log₁₀ of rates in s⁻¹ over one saddle at one site, by harmonic transition-state theory. Each takes its method's energies, and r²SCAN+rVV10's quantum vibrations of the atoms that the zero-point terms cover, with those under 50 cm⁻¹ raised to that. The spread is that of the methods with dispersion. It isn't the whole error, since tunnelling, other paths, anharmonic motion and the other atoms' entropy are left out. None is given where a barrier is too low for the theory, or from a molecule that the method binds by under 3kT. They haven't been checked against measurements, and aren't rates of growth or etching.", "tables": [{"of": "From the gas over the saddle. It's for a free site and an ideal gas at 1 Torr, and holds while adsorbed molecules mostly desorb again. None is given where they would mostly fill the site. The products lie above this saddle, so the whole step can be far slower.", "rates": [{"celsius": 100, "log10_per_second": {"r²SCAN+rVV10": -4.4, "HSE06-D3(BJ)": -5.2, "rev-vdW-DF2": -0.8, "RPBE": -2.6}, "spread_in_decades": 4.4}, {"celsius": 200, "log10_per_second": {"r²SCAN+rVV10": -2.4, "HSE06-D3(BJ)": -3.1, "rev-vdW-DF2": 0.4, "RPBE": -1.0}, "spread_in_decades": 3.5}, {"celsius": 300, "log10_per_second": {"r²SCAN+rVV10": -1.1, "HSE06-D3(BJ)": -1.7, "rev-vdW-DF2": 1.2, "RPBE": 0.0}, "spread_in_decades": 2.9}, {"celsius": 400, "log10_per_second": {"r²SCAN+rVV10": -0.2, "HSE06-D3(BJ)": -0.7, "rev-vdW-DF2": 1.8, "RPBE": 0.7}, "spread_in_decades": 2.5}]}, {"of": "Backwards from the path's end over the saddle. The molecule can desorb instead, so this doesn't rank gases by how readily they react.", "rates": [{"celsius": 100, "log10_per_second": {"r²SCAN+rVV10": null, "HSE06-D3(BJ)": 11.1, "rev-vdW-DF2": null, "RPBE": null}}, {"celsius": 200, "log10_per_second": {"r²SCAN+rVV10": null, "HSE06-D3(BJ)": 11.2, "rev-vdW-DF2": null, "RPBE": null}}, {"celsius": 300, "log10_per_second": {"r²SCAN+rVV10": null, "HSE06-D3(BJ)": 11.3, "rev-vdW-DF2": null, "RPBE": null}}, {"celsius": 400, "log10_per_second": {"r²SCAN+rVV10": null, "HSE06-D3(BJ)": 11.4, "rev-vdW-DF2": null, "RPBE": null}}]}]}, "notes": ["A separate search over sites and conformers found no product of this equation alone that lies more than 0.05 eV below this path's.", "HSE06-D3(BJ)'s exact exchange is on VASP's coarser grid (PRECFOCK = Fast). "], "states": {"about": "All of these are r²SCAN+rVV10's, unless a key names another method. An atom's number is its place in the cell, and a bonded neighbour is any atom within about 1.3 times the sum of the covalent radii, which at a saddle can be a mere contact. Energies count from the surface before the step, with any arriving gas far away. An imaginary wavenumber is from DFT's curvature along a direction that the optimiser's model gave, so its size is roughly a lower limit. Stiff vibrations are the harmonic ones above 1300 cm⁻¹, of the atoms around the reacting bonds alone. An atom's moment is that within its Voronoi cell. A slab's gap and edges are those of the whole thin slab at its k-points, surface states and underside included, so they aren't the material's own. Where a molecule has no bound empty level, its LUMO is a state of its box. The dipole is the whole cell's, and is positive where its positive end is on top. Bader's charges are from VASP's smooth valence density, in basins that critic2 found, and in tests lay up to 0.23 e from those of our DFT code (about 6% of Si's, and 10% of H's). ", "in_order": [{"state": "the surface before the step", "is": "a minimum", "lengths_Å": {"Al112–Br113": 2.28}, "stiff_vibrations_per_cm": [3401], "bonded_neighbours_Å": {"Al112": "O98 1.71, O105 1.91, Br114 2.28, Br113 2.28", "Br113": "Al112 2.28"}, "bader_charges_e": {"Al112": 2.41, "Br113": -0.77}, "gap_eV": {"r²SCAN+rVV10": 5.88, "HSE06-D3(BJ)": 6.64}, "band_edges_from_the_vacuum_eV": {"r²SCAN+rVV10": {"highest_filled": -7.83, "lowest_empty": -1.95}, "HSE06-D3(BJ)": {"highest_filled": -8.39, "lowest_empty": -1.75}}, "dipole_e_Å": -0.42}, {"state": "the arriving gas", "is": "an atom of H", "bonded_neighbours_Å": {"H115": "none"}, "bader_charges_e": {"H115": 0.0}, "moments_muB": {"molecule": 1.0, "H115": 1.0}}, {"state": "the path's start", "is": "a minimum", "energy_eV": -0.1, "lengths_Å": {"H115–Br113": 2.72, "Al112–Br113": 2.29}, "stiff_vibrations_per_cm": [3382], "bonded_neighbours_Å": {"Al112": "O98 1.71, O105 1.90, Br114 2.28, Br113 2.29", "Br113": "Al112 2.29", "H115": "none"}, "bader_charges_e": {"Al112": 2.41, "Br113": -0.74, "H115": -0.01}, "moments_muB": {"cell": 1.0, "H115": 0.87}, "gap_eV": {"r²SCAN+rVV10": 3.76, "HSE06-D3(BJ)": 5.01}, "dipole_e_Å": -0.41}, {"state": "the saddle", "is": "a saddle", "energy_eV": 0.6, "lengths_Å": {"H115–Br113": 1.53, "Al112–Br113": 2.91}, "angles_deg": {"Al112–Br113–H115": 167}, "stiff_vibrations_per_cm": [1722, 3392], "bonded_neighbours_Å": {"Al112": "O98 1.72, O105 1.94, Br114 2.30, Br113 2.91", "Br113": "H115 1.53, Al112 2.91", "H115": "Br113 1.53"}, "bader_charges_e": {"Al112": 1.95, "Br113": -0.32, "H115": 0.07}, "moments_muB": {"cell": 1.0, "Al112": 0.49, "H115": 0.25}, "gap_eV": {"r²SCAN+rVV10": 2.04, "HSE06-D3(BJ)": 2.25}, "dipole_e_Å": -0.31}, {"state": "the path's end", "is": "a minimum", "energy_eV": 0.56, "lengths_Å": {"H115–Br113": 1.44, "Al112–Br113": 3.56}, "stiff_vibrations_per_cm": [2462, 3469], "bonded_neighbours_Å": {"Al112": "O98 1.73, O105 1.96, Br114 2.32", "Br113": "H115 1.44", "H115": "Br113 1.44"}, "bader_charges_e": {"Al112": 1.75, "Br113": -0.17, "H115": 0.14}, "moments_muB": {"cell": 1.0, "Al112": 0.66}, "gap_eV": {"r²SCAN+rVV10": 2.14, "HSE06-D3(BJ)": 2.47}, "dipole_e_Å": -0.31}, {"state": "the surface after the step", "is": "a minimum", "stiff_vibrations_per_cm": [3542], "bonded_neighbours_Å": {"Al112": "O98 1.73, O105 1.98, Br114 2.32"}, "bader_charges_e": {"Al112": 1.7}, "moments_muB": {"cell": 1.0, "Al112": 0.72}, "gap_eV": {"r²SCAN+rVV10": 2.22, "HSE06-D3(BJ)": 2.63}, "band_edges_from_the_vacuum_eV": {"r²SCAN+rVV10": {"highest_filled": -5.09, "lowest_empty": -2.87}, "HSE06-D3(BJ)": {"highest_filled": -5.43, "lowest_empty": -2.8}}, "dipole_e_Å": -0.29}, {"state": "the leaving gas", "is": "a molecule of HBr", "lengths_Å": {"H115–Br113": 1.42}, "stiff_vibrations_per_cm": [2649], "bonded_neighbours_Å": {"Br113": "H115 1.42", "H115": "Br113 1.42"}, "bader_charges_e": {"Br113": -0.13, "H115": 0.13}, "homo_lumo_gap_eV": {"r²SCAN+rVV10": 6.78, "HSE06-D3(BJ)": 7.31}}]}, "structures": {"about": "Positions in Å of the reacting groups and the atoms that hold them, with the vacuum along +z. The slab is periodic in its plane, so two bonded atoms may be printed a cell apart. The minima and saddles are r²SCAN+rVV10's.", "the path's start": "O98 1.67 11.24 13.83; O105 4.62 11.31 14.03; Al112 2.96 11.34 14.95; Br113 3.16 9.49 16.28; Br114 3.06 13.31 16.08; H115 2.91 7.05 15.10", "the saddle": "O98 1.65 11.26 13.81; O105 4.63 11.30 14.03; Al112 2.93 11.29 14.97; Br113 2.72 8.60 16.07; Br114 3.04 13.28 16.11; H115 2.42 7.14 16.38", "the path's end": "O98 1.68 11.24 13.83; O105 4.65 11.33 14.04; Al112 2.95 11.28 15.01; Br113 2.38 7.86 15.84; Br114 3.06 13.34 16.07; H115 1.94 6.50 15.65"}, "run_times": ["search for the lowest product with the learned potential PET-MAD and D3(BJ), 2 runs (115 to 116 atoms): 483 to 669 s each on 16 vCPUs (AMD EPYC).", "first guesses at the step's saddles with the learned potential PET-MAD and D3(BJ) (116 atoms): 636 s on 16 vCPUs (AMD EPYC).", "relaxations with a learned potential, and not DFT (114 atoms): 56 s on one shared H100.", "checks of the proposed structures with the learned potential PET-MAD and D3(BJ) (116 atoms): 39 s on 8 vCPUs (AMD EPYC).", "r²SCAN+rVV10 relaxation in VASP, with the learned potential PET-MAD choosing the steps, 10 runs (112 to 114 atoms): 238 to 5,673 s each on 32 vCPUs (AMD EPYC, Intel Xeon).", "r²SCAN+rVV10 single point in VASP, after a rough start in RPBE, 13 runs (112 to 115 atoms): 196 to 1,193 s each on 32 vCPUs (AMD EPYC, Intel Xeon).", "r²SCAN+rVV10 relaxation of a molecule in VASP, with the learned potential PET-MAD choosing the steps, 3 runs (1 to 4 atoms): 67 to 121 s each on 8 vCPUs (AMD EPYC, Intel Xeon).", "r²SCAN+rVV10 single point of a molecule in VASP, after a rough start in RPBE, 3 runs (1 to 4 atoms): 76 to 142 s each on 8 vCPUs (AMD EPYC, Intel Xeon).", "r²SCAN+rVV10 search for saddles and their ends in VASP, with the learned potential PET-MAD choosing the steps (115 atoms): 11,429 s on 32 vCPUs (AMD EPYC).", "rev-vdW-DF2 single point of a molecule in VASP, after a rough start in RPBE, 2 runs (1 to 2 atoms): 56 to 63 s each on 8 vCPUs (AMD EPYC, Intel Xeon).", "RPBE single point of a molecule in VASP, after a rough start in RPBE, 2 runs (1 to 2 atoms): 30 to 33 s each on 8 vCPUs (AMD EPYC, Intel Xeon).", "HSE06-D3(BJ) single point of a molecule in VASP, after a rough start in RPBE, 2 runs (1 to 2 atoms): 27 to 40 s each on 8 vCPUs (Intel Xeon).", "rev-vdW-DF2 single point in VASP, after a rough start in RPBE, 5 runs (113 to 115 atoms): 225 to 741 s each on 16 vCPUs (AMD EPYC).", "RPBE single point in VASP, after a rough start in RPBE, 5 runs (113 to 115 atoms): 323 to 442 s each on 16 vCPUs (AMD EPYC).", "HSE06-D3(BJ) single point in VASP, after a rough start in RPBE, 5 runs (113 to 115 atoms): 510 to 1,005 s each on 32 vCPUs (AMD EPYC, Intel Xeon).", "r²SCAN+rVV10 force constants by finite differences in VASP, 5 runs (113 to 115 atoms): 2,720 to 7,579 s each on 32 vCPUs (AMD EPYC, Intel Xeon).", "r²SCAN+rVV10 force constants by finite differences in VASP, 2 runs (1 to 2 atoms): 274 to 332 s each on 8 vCPUs (AMD EPYC, Intel Xeon)."]}